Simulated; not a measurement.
{"formula": "BaLaAuTeSe2", "space_group": "Cmcm", "property": "Bader charges", "method": {"name": "r²SCAN+rVV10, with Bader's analysis of the density", "program": "our DFT code", "known_error": "In our tests on over 100 crystals, our DFT code's and VASP's mean charges of an element differed by 0.01 e in the median, and by about 0.3 e at most, in perchlorates, where our DFT code's match a calculation with all the electrons."}, "notes": ["A Bader charge is not an oxidation state: in a salt it's usually smaller, and in an alloy it also counts how the atoms share the space.", "Our own script averages the atoms' charges, and gives any maximum of the density on a bond between two like atoms of a non-metal or metalloid to those atoms.", "The values leave out spin–orbit coupling.", "The remaining notes are on the crystal's structure and ground state.", "The gap in r²SCAN+rVV10 is typically 20 to 30% too narrow, by our tests."], "structure": {"cell": {"a": 4.371, "b": 14.642, "c": 11.563}, "sites": [["Ba", "4c", 0, 0.2272, 0.25], ["La", "4a", 0, 0, 0], ["Au", "4c", 0, 0.5272, 0.25], ["Te", "4c", 0, 0.9084, 0.25], ["Se", "8f", 0, 0.3656, 0.5664]], "relaxed_in": "r²SCAN+rVV10", "starting_structure": "a calculated one from the Open Quantum Materials Database"}, "values": {"mean_charges_e": {"Ba": 1.45, "La": 1.8, "Au": -0.34, "Te": -0.78, "Se": -1.06}, "mean_basin_volumes_Å3": {"Ba": 28.1, "La": 21.9, "Au": 25.1, "Te": 38.1, "Se": 35.9}}, "ground_state": {"method": "r²SCAN+rVV10", "program": "our DFT code", "energy_above_hull_meV_per_atom": 62, "magnetic_order": "none"}, "run_times": {"this_property": ["Our DFT code, r²SCAN+rVV10 single point with Bader charges (12 atoms, 120 k-points): 37 s on 4 vCPUs (AMD EPYC)."]}}